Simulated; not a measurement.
{"formula": "Cr2MnZnN", "space_group": "Amm2", "property": "magnetic moments under pressure", "method": {"name": "r²SCAN, from cells of slightly less and more volume with the shape and atoms relaxed, at 0 K", "program": "dft", "known_error": "In our tests of r²SCAN on three strongly magnetic metals, the net moment's fall with pressure was within 12% of the measured one in two of them, but three times too small in YFe₂, and in 29 crystals whose d ln m/d ln V was 1 or more, another meta-GGA found no magnetic order in half, and typically differed by a factor of two in the rest."}, "notes": ["r²SCAN can give V, Cr or Mn moments that are too large, or that the real metal lacks, and may then make it far too soft. In one test, on ten metals in which a third or more of the atoms were of those elements and had at least 1 μB, three bulk moduli were 24 to 43% below the measured ones, and the rest within 18%.", "The remaining notes are on the crystal's structure and ground state.", "r²SCAN can give a metal moments that are too large, or that the real one lacks, and can choose the wrong order.", "r²SCAN's large moments on Cr made several metals' volumes over 5% too large in our tests.", "r²SCAN puts the magnetic metals Cr, Fe and Co too low in energy beside many of their compounds, so this crystal's energy above the hull may be too high."], "caution": "The crystal's structure or ground state is in some doubt; see the notes after the results.", "structure": {"cell": {"a": 3.957, "b": 5.778, "c": 5.484}, "sites": [["Cr", "4d", 0, 0.2482, 0], ["Mn", "2b", 0.5, 0, 0.2237], ["Zn", "2b", 0.5, 0, 0.735], ["N", "2a", 0, 0, 0.2525]], "relaxed_in": "r²SCAN", "starting_structure": "a calculated one from the Alexandria database"}, "values": {"log_moment_slope_with_log_volume": 0.81, "hydrostatic_bulk_modulus_GPa": 125}, "ground_state": {"method": "r²SCAN", "program": "dft", "energy_above_hull_meV_per_atom": 48, "magnetic_order": "antiferromagnetic"}, "notes_on_the_results": {"notes": ["With 2% less and more volume (steps of 0.02 in ln V), and the shape and atoms relaxed, in the same magnetic order, the pressure changes by +2.60 and −2.41 GPa, which is a bulk modulus of 125 GPa. Each 1% of volume changes a by 0.32%, b by 0.34% and c by 0.33%.", "The integral of the spin density's size, which is 2.10 μB per atom, changes by −1.67% when squeezed and by +1.58% when stretched, so d ln m/d ln V is 0.81.", "The remaining notes are on the crystal's structure and ground state.", "The crystal's relaxation began in space group P4/mmm with 5 atoms in the primitive cell, and didn't keep that symmetry.", "The ground state's bands, in r²SCAN, touch or overlap only slightly, and that functional can close a real gap."]}, "run_times": {"this_property": ["r²SCAN relaxation in a fixed cell, 6 runs (10 atoms, 700 k-points, spin-polarised): from 14 s (2 steps) to 63 s (4 steps) on 16 vCPUs, summing to 2.9 min."]}}